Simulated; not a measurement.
{"reaction": "[MoOF₄(OH)]⁻ + HF ⇌ [MoOF₅]⁻ + H₂O", "what": "Exchange of hydroxide, oxide or water for HF, to give Mo(VI) with 5 × fluoride, at a net charge of −1", "ligand": {"name": "fluoride", "as_a_neutral_molecule": "HF", "SMILES_without_its_movable_protons,_and_with_its_donors_numbered": "[F-:1]"}, "about": "An equilibrium in water at 25 °C and infinite dilution, of the sort that decides what wet etches, cleans and polishes dissolve and keep in solution. A complex here has one central atom, and is given in its lowest form found, with whatever number of bound waters that has. Ions and ligands are crossed to fill series, so many of these species would really precipitate, polymerise or react further, or form too slowly to be seen, and none of that is considered.", "series": ["Exchange of hydroxide, oxide or water for HF, to give M(VI) with 5 × fluoride, at a net charge of −1", "Exchange of hydroxide, oxide or water for L, with a charge of 0, to give Mo(VI) with 5 × L, at a net charge of −1", "Exchange of hydroxide, oxide or water for HF, to give Mo(VI) with n × fluoride, at a net charge of −1", "Exchange of hydroxide, oxide or water for HF, to give Mo(VI) with 5 × fluoride, at a net charge of q"], "method": {"solvent": "There are two models of the water, both inside a continuum. The fuller one gives each solute 12 explicit outer waters, beyond any that are bound to its centre. The other has no outer waters. The continuum has no hydrogen bonds, and hydrates small or highly charged ions too weakly, so without outer waters a reaction that neutralises charge is often too favourable by many powers of ten.", "structures": "The learned potential OrbMol-v2, with a cheap continuum and corrections from DFT, searched the number of bound waters, the donors, the protons' places, the shape and the conformation. The lowest forms were then relaxed in B3LYP-D4 by PySCF, in C-PCM water with SMD's radii, with def2-SVP on H to F, def2-TZVP on heavier atoms (less the main groups' f functions), and diffuse functions on N, chalcogens and halogens. They were ranked by their free energy in ωB97M-V, the main method, less 8 kJ/mol for each bound water, which is our estimate of its gain from outer waters. The lowest was given outer waters, as were any close second and any likely form with one or two more bound waters, which may last only among outer ones. The lowest of those was then taken, by that method and the potential's vibrations, or by DFT's own where those were in doubt. It's used in every method. The model with no outer waters uses the form from which that cluster was begun, which needn't be its own lowest. Except under its clusters, a species is described below as it is with no outer waters.", "outer_waters": "The learned potential searched about 250 arrangements of the outer waters on that form, and B3LYP-D4 relaxed the whole of the likeliest cluster in which the solute keeps its protons and ligands. Its vibrations are from one-sided differences of DFT's forces, less the potential's estimate of their anharmonic error. A solute X has the chemical potential of X(H₂O)₁₂, less that of (H₂O)₁₂ at a twelfth of the liquid's concentration. One minimum so stands for the liquid's many arrangements. Bound waters may come off as it relaxes, which leaves more than 12 outer ones, and those further ones are subtracted at water's own chemical potential. The solute's conformation isn't searched again among the waters, so it may keep an inner hydrogen bond that they would really open. A free ligand, or an ion with only water's ligands, usually has the mean of two or three independent searches. Any CCSD(T) value with outer waters is ωB97M-V's, plus what CCSD(T) changes in the reaction without them, in which each proton is for this counted as H₃O⁺ less H₂O. There is none if a species has another form among the waters.", "free_energies": "All methods share the terms for nuclear motion: a rigid rotor with B3LYP-D4's unscaled harmonic vibrations, from differences of its forces, with Grimme's free-rotor entropy for modes under about 100 cm⁻¹. Small imaginary wavenumbers, which waters' nearly free turns often give, count as real. The terms include the spin's multiplicity and the symmetry number, which for a complex and its clusters is that of its donors on the nearest ideal polyhedron, halved if it's chiral and its ligand isn't. A linear complex has the whole molecule's, if that is larger. Other forms, conformers and orbital degeneracy aren't counted. Solutes are at 1 mol/L, and water is the pure liquid.", "stand_ins": "So it searched again, with a closed-shell element standing in for the centre, for the forms and outer waters of [MoOF₄(OH)]⁻, and for the forms and outer waters of [MoOF₅]⁻. DFT relaxed both results with the real element, and the second was taken if it was clearly lower or a new form.", "energies": "Final energies are single points by PySCF, in the def2-TZVPD basis with density fitting, in SMD's continuum of water at 25 °C, with SMD18's radii for Br and I and at least 2 Å for each metal. Elements past Kr have def2's scalar-relativistic core potentials, and there is no other relativity, no spin–orbit coupling and no counterpoise correction. The second continuum is C-PCM, with 1.2 times the van der Waals radii (1.32 Å for H, and at least 2.4 Å for metals) and no surface tensions. The values in a vacuum are on the same structures. There most ions with two or more negative charges don't bind their last electrons, which only the basis holds in. CCSD(T) is a composite estimate of its basis limit in a vacuum, with ωB97M-V's solvation energy added: Hartree–Fock in quadruple zeta, MP2's correlation extrapolated from triple and quadruple zeta (both by PySCF), and Psi4's DLPNO-CCSD(T) less its local MP2 in triple zeta, with its normal cut-offs, but for a tight one on pairs and looser ones on triples. The bases are jun-cc-pV(n+d)Z for H, B to F and Al to Cl, cc-pwCVnZ for the d block, and aug-cc-pwCVnZ less its highest diffuse shell for the heavier p block, with core potentials from Cu on. The d block's outer cores and the heavier p block's d shells are correlated, and other cores are frozen. On 14 small reactions of ours, the local approximation was 0.014 eV (0.6% of their mean size) from canonical CCSD(T) on average, and at most 0.04 eV (3%), and bound every complex a little too weakly. The local approximation can err more for a metal's oxo ions than for other species. On seven such reactions it was within 0.04 eV of canonical CCSD(T) for four, and off by 1.0, 2.2 and 2.3 powers of ten for the rest, the last being for HMnO₄'s pKa with no outer waters, which it puts at −2.0 against the canonical −4.3 (about 50% off).", "water": "With outer waters, a water molecule's chemical potential is the step from (H₂O)₁₂ to (H₂O)₁₃, by the means of about 16 searches of each. Without them, it's that of one molecule in the continuum, at 55.34 mol/L.", "properties": "Charges, spins and Wiberg's bond orders are of ωB97M-V's orbitals in SMD, in intrinsic atomic orbitals that are built on the free atoms' Hartree–Fock orbitals. The frontier levels are that calculation's too, where the lowest empty one is often a diffuse state, and the dipole is about the centre of mass.", "tests": "Of 464 species that were searched again with twice the starts, 13 came out over 14 kJ/mol lower with outer waters, which is 2.5 powers of ten in a constant, and 13 as much higher. The largest fall was 25 kJ/mol. Of 925 searches of outer waters on ions that had several, 1 ended over 25 kJ/mol above their middle one, or the lower of two. Such a stray is left out, but wouldn't be noticed in a complex with a ligand, which nearly always has only one. In 189 reactions with no outer waters, ωB97M-V/def2-QZVPPD was 2.9 kJ/mol from the main method on average (4.2% of their free energies' mean size). In 189 reactions with no outer waters, ωB97M-V by Psi4 was 0.9 kJ/mol from the main method on average (1.3% of their free energies' mean size).", "runs": "The runs below include those on rival forms, whose warnings needn't apply to the forms that are used."}, "no_value_with_outer_waters": "No cluster of [MoOF₄(OH)]⁻ lasted in DFT: in 5 attempts, a hydroxide or hydronium ion split off.", "results": [{"model": "with no outer waters", "equation": "[MoOF₄(OH)]⁻ + HF ⇌ [MoOF₅]⁻ + H₂O", "known_error": "We found too few measured constants of this sort to check it. As a rough guide, this is the check of our binding constants. Against 553 binding constants that were measured, or follow from measured constants, ωB97M-V's values with no outer waters were 9.3 powers of ten off on average (185% of their mean size), with a mean error of +9.3.", "log₁₀ K of exchange": {"ωB97M-V": 2.5, "PBE0-D3(BJ)": 2.2, "r²SCAN-D4": 3.1, "LC-ωPBE-D3(BJ)": 3.1, "CCSD(T)": 1.9}, "agreement": "The 5 methods agree in sign, and span 1.2, or 48% of ωB97M-V's value. They share the structures and the model of the water, whose errors aren't in that spread.", "in_another_continuum": {"ωB97M-V in C-PCM": 2.1}}], "free_energy's_parts_kJ_per_mol": {"ωB97M-V energy in a vacuum": -39.0, "ωB97M-V SMD solvation": 12.7, "B3LYP-D4 nuclear motion, with spin and symmetry": 12.3, "total with no outer waters": -14.0}, "species": [{"species": "[MoOF₄(OH)]⁻", "spin": "singlet", "coordination_number": 6, "shape": "octahedral", "opposite_each_other": ["F and F", "F and O", "F and OH"], "bonds_to_the_centre": [{"donor": "F", "B3LYP-D4_lengths_Å": [1.907, 1.907, 1.923, 2.019], "ωB97M-V_bond_orders": [0.62, 0.62, 0.58, 0.41]}, {"donor": "O", "B3LYP-D4_lengths_Å": [1.685], "ωB97M-V_bond_orders": [1.89]}, {"donor": "OH", "B3LYP-D4_lengths_Å": [1.879], "ωB97M-V_bond_orders": [0.95]}], "ωB97M-V_charges_e": {"Mo": 2.12, "F, on average": -0.58, "OH": -0.3, "O": -0.49}, "most_positive_proton": {"on": "O", "ωB97M-V_charge_e": 0.425, "B3LYP-D4_bond_length_Å": 0.975}, "ωB97M-V_levels_eV": {"highest filled": -11.951, "lowest empty": -1.249}, "ωB97M-V_dipole_D": 3.52, "ωB97M-V_SMD_solvation_energy_kJ_per_mol": -229.0, "CCSD_T1_diagnostic": 0.0236, "B3LYP-D4_zero_point_energy_kJ_per_mol": 64.4, "symmetry_number": 1, "searched": {"relaxations by the learned potential": 528, "constitutions ranked by DFT": 14, "forms that DFT began to relax": 19}}, {"species": "HF", "spin": "singlet", "most_positive_proton": {"on": "F", "ωB97M-V_charge_e": 0.511, "B3LYP-D4_bond_length_Å": 0.936}, "ωB97M-V_most_negative_donor's_charge_e": -0.51, "ωB97M-V_levels_eV": {"highest filled": -14.327, "lowest empty": 2.126}, "ωB97M-V_dipole_D": 2.17, "ωB97M-V_SMD_solvation_energy_kJ_per_mol": -17.9, "CCSD_T1_diagnostic": 0.01, "B3LYP-D4_zero_point_energy_kJ_per_mol": 23.4, "symmetry_number": 1, "searched": {"relaxations by the learned potential": 88, "constitutions ranked by DFT": 1, "forms that DFT began to relax": 1}, "its_clusters_with_outer_waters": [{"hydrogen_bonds_given_to_the_outer_waters": 1, "hydrogen_bonds_taken_from_them": 2, "ωB97M-V_charge_on_them_e": 0.17, "ωB97M-V_chemical_potential_less_that_with_no_outer_waters_kJ_per_mol": -12.1}, {"hydrogen_bonds_given_to_the_outer_waters": 1, "hydrogen_bonds_taken_from_them": 1, "ωB97M-V_charge_on_them_e": 0.16, "ωB97M-V_chemical_potential_less_that_with_no_outer_waters_kJ_per_mol": -9.1}, {"hydrogen_bonds_given_to_the_outer_waters": 1, "hydrogen_bonds_taken_from_them": 2, "ωB97M-V_charge_on_them_e": 0.17, "ωB97M-V_chemical_potential_less_that_with_no_outer_waters_kJ_per_mol": -8.6}]}, {"species": "[MoOF₅]⁻", "spin": "singlet", "coordination_number": 6, "shape": "octahedral", "opposite_each_other": ["F and F", "F and F", "F and O"], "bonds_to_the_centre": [{"donor": "F", "B3LYP-D4_lengths_Å": [1.888, 1.888, 1.889, 1.889, 1.995], "ωB97M-V_bond_orders": [0.67, 0.67, 0.67, 0.67, 0.44]}, {"donor": "O", "B3LYP-D4_lengths_Å": [1.682], "ωB97M-V_bond_orders": [1.9]}], "ωB97M-V_charges_e": {"Mo": 2.18, "F, on average": -0.54, "O": -0.47}, "ωB97M-V_levels_eV": {"highest filled": -12.56, "lowest empty": -1.786}, "ωB97M-V_dipole_D": 2.85, "ωB97M-V_SMD_solvation_energy_kJ_per_mol": -203.5, "CCSD_T1_diagnostic": 0.0236, "B3LYP-D4_zero_point_energy_kJ_per_mol": 34.9, "symmetry_number": 4, "searched": {"relaxations by the learned potential": 528, "constitutions ranked by DFT": 13, "forms that DFT began to relax": 13}, "B3LYP-D4_harmonic_wavenumbers_cm⁻¹": "115 117 183 222 222 267 275 307 308 458 543 592 593 631 998", "B3LYP-D4_atoms_Å": "Mo 0.000 0.000 0.000; F -1.496 -0.683 -0.929; F 0.155 1.235 -1.559; F 1.118 -1.122 -1.026; F 1.528 0.911 0.633; F -1.092 1.360 0.723; O -0.129 -1.040 1.316", "forms_compared_with_outer_waters": {"about": "Each is from its own search, and as DFT left it. Their free energies are by ωB97M-V and the learned potential's vibrations, and are unsure by about 10 kJ/mol. ", "forms": [{"form": "[MoOF₅]⁻", "spin": "singlet", "shape": "octahedral", "donors": {"F": 5, "O": 1}, "free_energy_kJ_per_mol": 0}, {"form": "[MoOF₅(H₂O)]⁻", "spin": "singlet", "shape": "pentagonal bipyramidal", "donors": {"F": 5, "O": 1, "H₂O": 1}, "free_energy_kJ_per_mol": 25}]}, "its_clusters_with_outer_waters": [{"hydrogen_bonds_given_to_the_outer_waters": 0, "hydrogen_bonds_taken_from_them": 3, "ωB97M-V_charge_on_them_e": -0.13, "B3LYP-D4_bonds_to_the_centre_Å": {"F": [1.874, 1.876, 1.881, 1.892, 2.061], "O": [1.672]}, "ωB97M-V_chemical_potential_less_that_with_no_outer_waters_kJ_per_mol": 17.2}], "the_first_cluster's_B3LYP-D4_atoms_Å": "Mo 0.000 0.000 0.000; F -0.605 -1.488 -0.969; F 0.489 0.703 -1.874; F 1.749 -0.669 -0.066; F 0.691 1.676 0.542; F -1.640 0.851 -0.352; O -0.371 -0.564 1.529; O 0.968 -1.122 -3.846; H 1.519 -0.581 -4.459; H 0.706 -0.492 -3.143; O -0.906 -3.084 -4.163; H -0.222 -2.372 -4.129; H -0.699 -3.595 -4.960; O 4.821 0.396 0.722; H 4.478 1.288 0.482; H 4.728 -0.120 -0.110; O 2.625 0.674 -5.165; H 2.874 1.032 -4.280; H 3.444 0.298 -5.522; O 3.753 2.812 -0.193; H 4.428 3.480 -0.385; H 3.509 2.433 -1.072; O 4.519 -0.793 -1.785; H 5.343 -0.925 -2.277; H 3.927 -1.558 -2.036; O 3.340 -0.555 2.788; H 3.963 -0.722 3.511; H 3.901 -0.239 2.031; O 2.841 -2.729 -2.567; H 2.145 -2.197 -3.020; H 2.374 -3.199 -1.835; O 1.468 -4.051 -0.557; H 1.890 -4.894 -0.337; H 0.623 -4.297 -1.011; O -0.870 -4.597 -1.876; H -0.956 -5.524 -2.142; H -0.873 -4.084 -2.724; O 3.055 1.438 -2.507; H 2.136 1.206 -2.258; H 3.587 0.640 -2.263; O 1.708 1.633 3.311; H 2.286 0.850 3.150; H 1.321 1.819 2.441"}], "run_times": ["a search by a learned potential (OrbMol-v2, with a cheap continuum), with single points by B3LYP-D4 in C-PCM water in PySCF, 4 runs (2 to 11 atoms): 18 to 117 s each on 8 vCPUs (AMD EPYC).", "relaxation of the likeliest forms by B3LYP-D4 in C-PCM water, in PySCF, 3 runs (2 to 8 atoms): 16 to 230 s each on 4 vCPUs (AMD EPYC, Intel Xeon).", "a search by a learned potential (OrbMol-v2, with a cheap continuum), with single points and forces by B3LYP-D4 in C-PCM water in PySCF, 2 runs (10 to 11 atoms): 87 to 130 s each on 8 vCPUs (AMD EPYC).", "relaxation of the likeliest forms by B3LYP-D4 in C-PCM water, in PySCF, 4 runs (10 to 11 atoms): 66 to 295 s each on 8 vCPUs (AMD EPYC, Intel Xeon).", "a search by a learned potential (OrbMol-v2, with a cheap continuum and a closed-shell stand-in for the centre), with single points and forces by B3LYP-D4 in C-PCM water in PySCF, 2 runs (11 to 13 atoms): 164 to 224 s each on 8 vCPUs (AMD EPYC).", "vibrations by B3LYP-D4 in C-PCM water, in PySCF, 4 runs (2 to 8 atoms): 5 to 178 s each on 4 vCPUs (AMD EPYC, Intel Xeon).", "def2-TZVPD single points in PySCF, in four functionals in SMD water, and in ωB97M-V also in C-PCM and a vacuum, 5 runs (2 to 8 atoms): 9 to 201 s each on 4 vCPUs (AMD EPYC, Intel Xeon).", "a search for forms with more bound waters by a learned potential (OrbMol-v2, with a cheap continuum), with single points by B3LYP-D4 in C-PCM water in PySCF, 2 runs (10 to 11 atoms): 28 to 30 s each on 8 vCPUs (Intel Xeon).", "a search of outer waters by a learned potential (OrbMol-v2, with a cheap continuum), 6 runs (38 to 46 atoms): 374 to 821 s each on 32 vCPUs (AMD EPYC, Intel Xeon).", "relaxation with outer waters by B3LYP-D4 in C-PCM water, in PySCF, 9 runs (38 to 46 atoms): 313 to 1,689 s each on 16 vCPUs (AMD EPYC, Intel Xeon).", "a search of outer waters by a learned potential (OrbMol-v2, with a cheap continuum), with a closed-shell stand-in for the centre, 3 runs (43 to 46 atoms): 779 to 1,173 s each on 32 vCPUs (AMD EPYC, Intel Xeon).", "vibrations with outer waters by B3LYP-D4 in C-PCM water, in PySCF, 4 runs (38 to 43 atoms): 856 to 2,334 s each on 32 vCPUs (AMD EPYC).", "def2-TZVPD single points in PySCF, in three functionals in SMD water, 3 runs (38 atoms): 551 to 857 s each on 8 vCPUs (AMD EPYC, Intel Xeon).", "def2-TZVPD single points in PySCF, in three functionals in SMD water, 2 runs (43 to 46 atoms): 1,013 to 1,176 s each on 16 vCPUs (AMD EPYC, Intel Xeon)."]}